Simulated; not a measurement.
{"formula": "MgInAlO4", "space_group": "P4_122", "property": "spin–orbit splittings at the band edges", "method": {"name": "r²SCAN with spin–orbit coupling", "program": "dft", "known_error": "In our tests on 11 semiconductors with no atom heavier than tellurium, r²SCAN's split-off energies were typically 5% under the measured ones (in Carrier and Wei, arXiv:cond-mat/0403409), while its gaps are usually too narrow, and its spin splittings have had only one test against measurement (Sakano et al., arXiv:1205.3005)."}, "notes": ["The bands, and so the gap, were made self-consistent with spin–orbit coupling, with no atom moved.", "The remaining notes are on the crystal's structure and ground state.", "The gap in r²SCAN is typically 20 to 30% too narrow, by our tests."], "structure": {"cell": {"a": 5.989, "c": 8.459}, "sites": [["Mg", "4a", 0, 0.2339, 0], ["In", "4b", 0.5, 0.2348, 0], ["Al", "4c", 0.249, 0.249, 0.375], ["O", "8d", 0.0095, 0.2423, 0.2461], ["O", "8d", 0.244, 0.4964, 0.0063]], "relaxed_in": "r²SCAN", "starting_structure": "a calculated one from the Open Quantum Materials Database"}, "values": {"r²SCAN_gap_without_the_coupling_eV": 3.59, "r²SCAN_gap_with_the_coupling_eV": 3.59, "valence_top_at": "Γ", "conduction_bottom_at": "Γ", "valence_spin_splitting_meV": 0, "valence_spin_splitting_coefficient_α_eV_Å": "under 0.05", "conduction_spin_splitting_meV": 0, "conduction_spin_splitting_coefficient_α_eV_Å": "under 0.05"}, "ground_state": {"method": "r²SCAN", "program": "dft", "energy_above_hull_meV_per_atom": 77, "magnetic_order": "none"}, "notes_on_the_results": {"notes": ["Without the coupling, neither edge is a threefold level that lies clear of the other bands, so no split-off energy is given.", "Spins at the valence edge: the band's two branches lie within 1 meV of each other. Near Γ they have no splitting that is linear in k, or one with a coefficient under 0.05 eV Å. The fit gives about 0.006, which is too small to be resolved here.", "Spins at the conduction edge: the band's two branches lie within 1 meV of each other. Near Γ they have no splitting that is linear in k, or one with a coefficient under 0.05 eV Å."]}, "run_times": {"this_property": ["r²SCAN+SOC single point with band energies (28 atoms, 36 k-points, with a search for the band edges over many further k-points): 61 s on 16 vCPUs (AMD EPYC)."]}}